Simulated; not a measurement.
{"material": "amorphous Hf₆₇Sc₃₃ oxide", "family": "amorphous high-κ oxides", "design": {"base": "Hf", "second": "Sc", "second_percent": 33, "third": null, "third_percent": 0, "fourth": null, "fourth_percent": 0, "nitrogen": 0}, "nominal_atomic_percent": {"Hf": 23.63, "O": 64.73, "Sc": 11.64}, "method": "One cell of this glass, which learned potentials quenched from the melt and DFT then relaxed. One cell's values scatter about the glass's. Springs kept the hot anions from pairing. So fast a quench leaves more disorder than a real glass has, and the composition may really crystallise or unmix. VASP then calculated the cells in r²SCAN+rVV10 at one k-point, without spin. A cell counts as relaxed if no force is over 0.15 eV/Å. A learned potential proposes how the ions follow a strain or a field, and directions in which it slides are pinned. That can leave one cell's modulus a fifth too high. The moduli are Voigt's averages, an upper bound. Neighbours are counted within 1.32 times the cation's usual distance to its three nearest anions, and their means are over the cations. The mean bond length averages each kind of bond's median. The formation energy is from the elements' crystals and molecules, whose runs had their own cutoff and k-meshes, with no correction. The electrons' responses are plain r²SCAN's. The spectrum is of independent electrons on a finer mesh, with the empty bands raised by HSE06's shift. Tauc's line is fitted where α is 30,000 to 200,000 per cm, and no gap is given where it ends well below the cells' lowest transitions. The index is at 633 nm, from ε∞ in a finite field, with that spectrum's dispersion.", "check_against_measurements": {"summary": "Against measurements on dense films and bulk glasses of oxides and oxynitrides, this method's mean error, and its root-mean-square error in a change, were: density 1% low and 5% (45 cases); Young's modulus 18% low and 21% (29 cases); index 1% high and 3% (34 cases); dielectric constant κ 3% low and 37% (76 cases); Tauc gap 13% low and 23% (31 cases, and 1 with no value). Over amorphous materials of all sorts, they were 1% high and 2% for 50 bond lengths, and 1% high and 13% for 53 coordination numbers. No formation energy or thermal conductivity was compared.", "properties": {"density": {"bar": "met", "least_change_taken_as_resolved": "12%"}, "Young's modulus": {"bar": "missed, with an error in a change of 21% (23% among films), against a bar of 11% and 64% for predicting no change", "least_change_taken_as_resolved": "26%"}, "refractive index": {"bar": "missed, with an error in a change of 4.1% among films, against a bar of 3.5% and 19% for predicting no change", "least_change_taken_as_resolved": "7%"}, "dielectric constant κ": {"bar": "missed, with an error in a change of 37% (45% among films), against a bar of 15% and 90% for predicting no change", "least_change_taken_as_resolved": "57%"}, "Tauc gap": {"bar": "missed, with an error in a change of 23%, against a bar of 9% and 39% for predicting no change", "least_change_taken_as_resolved": "26%"}, "mean bond length": {"bar": "missed, with an error in a change of 2.7% among films, against a bar of 2% and 22% for predicting no change", "least_change_taken_as_resolved": "4%"}, "mean coordination number": {"bar": "missed, with an error in a change of 13% (15% among films), against a bar of 10% and 69% for predicting no change", "least_change_taken_as_resolved": "17%"}}}, "atoms_in_the_cell": {"Hf": 24, "O": 66, "Sc": 12}, "density_g_per_cm3": 8.005, "youngs_modulus_gpa": 149.681, "mean_coordination": 6.444, "mean_bond_length_angstrom": 2.106, "formation_energy_ev_per_atom": -3.743, "bulk_modulus_gpa": 125.782, "shear_modulus_gpa": 57.496, "failures": [], "structure_from_the_learned_potential": {"cubic_cell_side_angstrom": 10.703, "positions_angstrom": {"Hf": [[3.215, 10.543, 6.749], [5.192, 0.581, 2.319], [4.918, 8.743, 4.88], [0.364, 4.992, 7.769], [0.717, 1.044, 9.255], [0.632, 9.694, 1.16], [7.594, 9.641, 10.621], [1.349, 1.994, 2.297], [6.092, 6.6, 0.261], [6.802, 8.557, 7.668], [7.361, 9.085, 3.061], [5.457, 1.506, 9.732], [8.404, 4.078, 6.005], [3.701, 6.265, 2.249], [4.118, 9.205, 10.192], [5.886, 4.597, 8.605], [8.217, 1.566, 3.896], [5.86, 3.801, 1.902], [3.497, 6.692, 7.426], [9.558, 4.206, 2.536], [9.003, 7.043, 4.959], [9.222, 6.533, 9.962], [8.457, 1.573, 8.118], [2.91, 4.651, 10.271]], "O": [[7.372, 8.074, 1.197], [2.398, 9.112, 0.435], [7.445, 0.334, 2.133], [7.319, 10.626, 7.589], [1.071, 8.327, 2.894], [1.802, 2.559, 4.29], [4.547, 5.934, 9.54], [4.257, 0.053, 4.812], [10.122, 5.912, 3.62], [0.117, 8.203, 5.667], [6.662, 2.675, 8.477], [9.277, 3.315, 4.375], [4.103, 7.051, 4.147], [7.438, 0.878, 9.992], [7.806, 3.173, 2.041], [2.061, 5.843, 8.758], [2.015, 5.908, 3.373], [4.188, 4.218, 4.443], [9.299, 5.661, 1.106], [9.396, 10.275, 0.664], [10.624, 7.794, 0.423], [3.154, 8.312, 8.632], [5.993, 8.469, 9.565], [2.141, 6.248, 0.678], [4.247, 1.761, 6.525], [9.756, 0.727, 4.834], [3.108, 8.534, 5.993], [0.862, 0.104, 2.807], [5.284, 9.336, 2.919], [4.104, 0.212, 8.935], [7.667, 5.422, 4.558], [5.385, 2.12, 0.898], [8.423, 8.076, 6.66], [6.347, 4.539, 0.092], [0.737, 3.932, 1.916], [8.528, 8.696, 9.153], [5.411, 7.165, 6.688], [1.709, 3.301, 9.349], [4.187, 4.753, 7.265], [6.703, 4.793, 6.775], [5.826, 2.161, 3.533], [5.269, 9.655, 6.765], [4.453, 7.604, 0.889], [3.379, 1.417, 2.527], [1.264, 0.962, 0.479], [9.184, 8.637, 3.637], [9.71, 3.047, 7.234], [1.944, 1.246, 7.669], [5.763, 5.819, 2.282], [9.894, 1.983, 2.363], [7.572, 2.131, 5.904], [1.475, 3.628, 6.582], [0.684, 9.697, 9.261], [9.69, 1.957, 9.739], [9.742, 5.587, 6.344], [4.328, 3.232, 9.384], [9.849, 4.84, 9.271], [2.006, 6.11, 6.153], [1.537, 10.669, 5.608], [10.637, 7.148, 8.482], [10.088, 0.434, 7.584], [5.464, 10.419, 0.43], [6.769, 7.795, 4.519], [7.3, 6.256, 9.236], [7.096, 10.557, 4.567], [3.802, 4.375, 1.414]], "Sc": [[0.101, 9.819, 4.35], [5.752, 5.711, 5.141], [0.474, 1.698, 6.045], [3.869, 2.145, 4.427], [0.496, 6.544, 1.986], [10.083, 8.953, 7.665], [1.843, 7.52, 4.72], [8.759, 1.565, 0.792], [3.066, 3.001, 7.715], [6.127, 0.723, 6.079], [2.215, 4.527, 4.83], [1.487, 7.691, 9.76]]}}, "structure_relaxed_by_dft": {"cubic_cell_side_angstrom": 10.684, "positions_angstrom": {"Hf": [[3.231, 10.502, 6.742], [5.192, 0.578, 2.346], [4.947, 8.692, 4.865], [0.357, 4.999, 7.729], [0.735, 1.086, 9.229], [0.616, 9.683, 1.134], [7.568, 9.625, 10.587], [1.347, 1.982, 2.273], [6.08, 6.601, 0.272], [6.797, 8.509, 7.664], [7.375, 9.089, 3.039], [5.426, 1.504, 9.726], [8.412, 4.072, 5.989], [3.695, 6.27, 2.246], [4.104, 9.192, 10.182], [5.902, 4.581, 8.645], [8.201, 1.597, 3.868], [5.844, 3.797, 1.911], [3.482, 6.675, 7.414], [9.551, 4.201, 2.498], [8.93, 7.036, 4.946], [9.207, 6.547, 9.932], [8.443, 1.566, 8.096], [2.877, 4.617, 10.281]], "O": [[7.367, 8.058, 1.188], [2.386, 9.092, 0.433], [7.425, 0.349, 2.108], [7.34, 10.577, 7.579], [1.068, 8.333, 2.89], [1.756, 2.522, 4.283], [4.528, 5.907, 9.537], [4.276, 0.039, 4.79], [10.073, 5.885, 3.615], [0.106, 8.199, 5.658], [6.63, 2.644, 8.467], [9.263, 3.332, 4.342], [4.121, 7.003, 4.154], [7.41, 0.873, 9.965], [7.787, 3.159, 2.05], [2.074, 5.779, 8.734], [1.998, 5.945, 3.36], [4.085, 4.194, 4.462], [9.271, 5.661, 1.089], [9.365, 10.262, 0.655], [10.601, 7.784, 0.411], [3.153, 8.276, 8.631], [5.98, 8.466, 9.556], [2.13, 6.247, 0.668], [4.245, 1.754, 6.504], [9.738, 0.748, 4.8], [3.127, 8.492, 6.005], [0.834, 0.118, 2.784], [5.302, 9.296, 2.91], [4.091, 0.206, 8.898], [7.56, 5.4, 4.597], [5.373, 2.121, 0.912], [8.428, 8.039, 6.67], [6.363, 4.526, 0.095], [0.777, 3.954, 1.919], [8.525, 8.655, 9.142], [5.408, 7.141, 6.692], [1.701, 3.234, 9.345], [4.255, 4.761, 7.191], [6.766, 4.781, 6.859], [5.803, 2.191, 3.541], [5.282, 9.629, 6.75], [4.44, 7.605, 0.885], [3.367, 1.406, 2.524], [1.281, 0.962, 0.466], [9.192, 8.609, 3.603], [9.722, 3.051, 7.221], [1.963, 1.244, 7.632], [5.743, 5.817, 2.249], [9.888, 2.008, 2.32], [7.578, 2.132, 5.914], [1.481, 3.622, 6.56], [0.685, 9.697, 9.248], [9.665, 1.956, 9.719], [9.733, 5.591, 6.302], [4.304, 3.239, 9.367], [9.829, 4.85, 9.245], [1.993, 6.084, 6.134], [1.55, 10.626, 5.591], [10.645, 7.135, 8.448], [10.088, 0.453, 7.552], [5.43, 10.419, 0.439], [6.824, 7.849, 4.54], [7.271, 6.264, 9.216], [7.085, 10.58, 4.527], [3.788, 4.365, 1.431]], "Sc": [[0.098, 9.812, 4.328], [5.636, 5.549, 5.302], [0.482, 1.695, 6.024], [3.829, 2.125, 4.428], [0.478, 6.554, 1.995], [10.082, 8.954, 7.644], [1.832, 7.53, 4.735], [8.721, 1.572, 0.779], [3.076, 3.006, 7.677], [6.132, 0.718, 6.07], [2.096, 4.509, 4.759], [1.492, 7.661, 9.746]]}}, "run_times": ["melt and quench on the learned potential PET-MAD-S 1.6 (with VASP's single points, to correct its pressure), 6 runs (102 atoms): 8,802 to 13,677 s each on 4 vCPUs (AMD EPYC).", "r²SCAN+rVV10 relaxation in VASP, 6 runs (102 atoms): 523 to 1,568 s each on 16 vCPUs (AMD EPYC).", "r²SCAN response to a field in VASP, 4 runs (102 atoms): 1,447 to 3,834 s each on 16 vCPUs (AMD EPYC, Intel Xeon).", "r²SCAN+rVV10 force constants in VASP, 4 runs (102 atoms): 661 to 1,668 s each on 16 vCPUs (AMD EPYC, Intel Xeon).", "r²SCAN+rVV10 elastic constants in VASP, 6 runs (102 atoms): 1,134 to 1,996 s each on 16 vCPUs (AMD EPYC, Intel Xeon).", "HSE06 levels in VASP, 4 runs (102 atoms): 347 to 518 s each on 16 vCPUs (AMD EPYC).", "r²SCAN optical spectrum in VASP, 4 runs (102 atoms): 927 to 1,061 s each on 16 vCPUs (AMD EPYC)."]}